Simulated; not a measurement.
{"title": "A matched pair for the selective deposition of Ru: Ru(tmm)(CO)₃, with MeSO₃H as the inhibitor, on TiN(100) and on SiO₂", "precursor": "Ru(tmm)(CO)₃ [tricarbonyl(trimethylenemethane)ruthenium]", "inhibitor": "MeSO₃H [methanesulfonic acid]", "co-reactant": "H₂ [hydrogen]", "series": ["Selective deposition: each precursor, after MeSO₃H [methanesulfonic acid], on two surfaces. The first is bare TiN(100), and the second is amorphous SiO₂ with 4.1 OH per nm²", "Selective deposition: Ru(tmm)(CO)₃ [tricarbonyl(trimethylenemethane)ruthenium], after each inhibitor, on two surfaces. The first is bare TiN(100), and the second is amorphous SiO₂ with 4.1 OH per nm²"], "method": "Plane-wave PAW DFT, on periodic slabs. Learned potentials quenched any glass and proposed the poses and paths, and r²SCAN+rVV10 refined the lowest, so it gives the structures, bond lengths and charges. The other functionals' energies are single points on those structures, with hybrids only where the slab has a gap. A lower pose or path may exist, and only a few sorts of first reaction were searched. On a layer those were up to three sorts at what is left of the surface, and one attack on the inhibitor.", "known_errors": "Such calculations failed our test of whether they predict a measured selectivity. A kinetic rule, which we fixed beforehand, turned their energies into a call of growth on one surface, on the other, or with no selectivity. It was right for 22 of 50 published cases (44%), where always saying “no selectivity” is right for 25. Of the 25 selective cases it got 6 and had 3 backwards, and it called 9 of the other 25 selective. Where all the functionals agreed it was right for 19 of 38. On 24 further cases it got 11, as does that same guess. This tests the slabs, the energies and that rule together, and says nothing of any one energy's accuracy. The simpler comparisons of rates that are given here weren't tested themselves, and neither they nor the methods' agreement should be read as a forecast of whether or where a film grows. Each surface is one small, ideal patch, which is taken to stay as it is. A rate is that of the most reactive site that was found, however scarce, so a face with few such sites can seem as reactive as one with many. Steps, grain boundaries, dirt, later reactions, the precursor's decomposition in the gas and the growth of nuclei are left out, so a ratio of first steps' rates isn't a film's selectivity. This method's transition states missed our check against measurements: r²SCAN+rVV10 put 18 of 19, mostly of small molecules on silicon and metals, lower against the gas than experiments do, and was off by 0.38 eV on average (76% of their mean size, or 3.7 decades in a rate at 250 °C), and rev-vdW-DF2 by 0.30 eV (59%). A second check judged r²SCAN+rVV10's mean errors by pass marks that we fixed beforehand. Its measurements are mostly of small molecules, and its desorptions mostly of weakly bound ones, near 200 K. The 55 free-energy barriers to desorption from metals were 22% off, mostly too high, which passes, but is no better than guessing one value for all (rev-vdW-DF2 was 30% off, mostly too low, and misses). Without Au and Ag r²SCAN+rVV10's error is 32%, which would miss. The 31 on bare oxides and graphite were 18% off, which passes (rev-vdW-DF2 was 29% off, and misses). The 20 prefactors of desorption were 1.5 decades off, mostly too high, which only just passes, but is no better than guessing one value for all. The 16 free-energy barriers to a first reaction on metals were 26% off, mostly too low, which misses (rev-vdW-DF2 was 26% off, mostly too low, and misses). The 14 free-energy barriers to a layer's decomposition on metals were 51% off, mostly too high, which misses, and is no better than guessing one value for all (rev-vdW-DF2 was 50% off, and misses). The worst was four times too high, in a perfect layer that left its fragments no free site, and 3 more layers gave no value. The 10 chances that a precursor reacts at a collision were 4.2 decades off, too high in 8, which misses, and is no better than guessing one value for all (rev-vdW-DF2 was 4.0 decades off, too high in 8, and misses). About half of those references are our estimates from the dose that saturates a face, whereas the calculation is for its best site. The 12 chances that H₂ or CH₄ reacts at a collision with a metal were 1.6 decades off, too high in 12, which passes (rev-vdW-DF2 was 1.0 decades off, too high in 10, and passes). The 43 full layers' densities were 27% off, which misses. On metals the outcome was right for 42 of 43 molecules that react on heating, and 18 of 27 that leave whole, which misses. Another 5 of its slowest cases hadn't ended. No rate was checked for a precursor of Mo, Ru or Hf, on a native oxide, or for any precursor on a layer. The SiO₂ slab isn't in its lowest form. The values here count from the slab as it was prepared, unless they say otherwise.", "definitions": "Energies are electronic ones, in eV, with no zero-point term. A binding energy, a top and a reaction energy count from the surface and the molecule apart, and are negative where they lie lower. A reaction's top is its highest saddle, or what stands in for one, and its products may lie higher still. Its barrier is that top above the whole molecule's bound state, as it's given. No barrier was searched between that state and the gas or a path's start, so the desorption barrier is taken as the binding's size. A reaction's values are those of the site where its path was followed, and its product may lie lower at another. A table of the fastest reaction's rates takes each method's own fastest at each temperature. But on a layer each reaction's way in from the gas was followed too, and gives the top where it's the harder step. A layer's loss counts from the intact layer, with any co-reactant apart. It's that of one of the better-held molecules, so a weaker one may go sooner, and the last ones later. A method that has no value for it is given r²SCAN+rVV10's in the fates. Those and the uptakes are a freshly dosed layer's, before any co-reactant. A star marks what is bound to the surface, and ·H a molecule or ligand that has taken up a hydrogen.", "rates": {"about": "Rates are by transition-state theory, from each named method's energies on r²SCAN+rVV10's structures, with a value for each temperature. The spread is the range of the methods' logarithms. rev-vdW-DF2 and optB88-vdW are close kin, so their agreement shows little. Gases are ideal, with their translation, rigid rotation, symmetry number and spin. Calculated vibrations are r²SCAN+rVV10's harmonic ones, of the whole molecule and of the surface's light atoms that it engages. A small imaginary one counts as real, and any under 50 cm⁻¹ is raised to that. Estimated vibrations come from a rule of ours, which turns a gas's rigid motions into soft vibrations and is fitted to calculated ones, so their prefactors are only typical ones. On 919 calculated states, most of them outside that fit, it misses the free energy's thermal part by 12% on average (about 13-fold in a rate at 280 °C), and by far more with bulky ligands, so it's shifted to match a like calculated state where there is one. For a bulky precursor that is bonded or reacting on an insulator's layer, that shift instead comes from fits of ours to how tightly its structure is held, made on about 4,000 calculated states. With each face left out in turn, they miss those states' thermal part by 5% on average (about threefold in a rate at 250 °C). They're less sure in the most crowded states, and at a top that is no saddle. On a conductor's layer the same fits are used, and are less sure, since they were made on insulators. They're corrected there by half of their mean miss on the clean face, for that precursor or else for others. Every site is taken to cover 0.2 nm², to match the calculated one, to ignore its neighbours and to trap each molecule that strikes it while it's empty. Desorption follows from that by detailed balance. “At once” marks a constant over kT/h, about 10¹³ s⁻¹, where this theory fails and no spread is given. A reaction's rate is how fast an unreacted site is converted for good, if that were its only reaction. A product can fall back until its by-product leaves, or until a further step uses it up, which is assumed to take a second. Only the time that a site spends unreacted is counted, so a rate can exceed that step's. A reaction with no barrier, whose product lies below the bound molecule, is taken straight from the gas, with no wait as that molecule, so its rate is an upper limit. A layer's group that leaves as a molecule counts as lost only once it's in the gas. An H atom that splits off an arriving molecule on a metal is assumed not to return. The rate includes the wait for a molecule, so it can't exceed the collisions, and methods that all reach that limit may still differ on the barrier. Tunnelling, other conformers and a weakly bound molecule's free gliding are left out, so the spread isn't the whole error. These are single steps on an ideal face, and not rates of growth.", "celsius": [150, 250, 350], "pressures_Pa": {"precursor": 10, "inhibitor": 100, "co-reactant": 100}}, "surfaces": {"TiN(100)": {"is": "bare TiN(100)", "work_function_eV": {"r²SCAN+rVV10": 2.79}}, "SiO₂": {"is": "amorphous SiO₂ with 4.1 OH per nm²", "note": "This is one patch of 1.5 nm² of one glass, whose sites differ from each other and from other patches'. It has strained small rings, and hollows about 5 Å deep.", "its_form_here": "These are the values of another form of the surface, 0.02 eV below the prepared one in r²SCAN+rVV10, to which it relaxed once a molecule was taken off.", "slab's_band_edges_from_the_vacuum_eV": {"r²SCAN+rVV10": {"highest_filled": -7.92, "lowest_empty": -1.73}, "HSE06-D3(BJ)": {"highest_filled": -8.86, "lowest_empty": -1.55}}}}, "precursor_on_the_clean_surfaces": {"TiN(100)": {"cell": "1.16 nm², 104 atoms before the gas, 3×3 k-points and 540 eV", "whole_molecule": {"held_by": "2 bonds between its C and the face's Ti and 3 bonds between its O and the face's Ti", "shortest_distances_Å": {"its C to the face's Ti": 2.13, "its O to the face's Ti": 2.13}, "its_most_stretched_bond": "C–O, by 8%", "bader_charge_of_the_bound_molecule_e": -1.15, "binding_energy_eV": {"r²SCAN+rVV10": -1.53, "rev-vdW-DF2": -1.04, "optB88-vdW": -1.26, "spread": "0.49 eV (32%)"}, "vibrations": "calculated", "desorption": {"log10_prefactor_per_second_at_250_C": 19.3, "log10_rate_constant_per_second": {"r²SCAN+rVV10": [1.7, 5.1, 7.4], "rev-vdW-DF2": [7.6, 9.9, 11.4], "optB88-vdW": [5.0, 7.8, 9.6], "spread": [5.9, 4.8, 4.0]}}}, "fastest_reaction_by_r²SCAN+rVV10_at_250_C": {"equation": "Ru(tmm)(CO)₃ → Ru(tmm)(CO)₂* + CO*", "doubts": ["Some of these results are doubtful; see the notes after them."], "sort": "scission of its Ru–CO bond", "lengths_at_its_top_Å": {"Ru–C, parting": 2.74}, "bader_charge_of_the_gas's_atoms_at_its_end_e": -1.15, "reaction_energy_eV": {"r²SCAN+rVV10": -1.75, "rev-vdW-DF2": -1.32, "optB88-vdW": -1.57, "spread": "0.43 eV (25%)"}, "vibrations": "calculated", "log10_prefactor_per_second_at_250_C": 13.1, "notes_on_the_results": {"doubts": ["By r²SCAN+rVV10 at 250 °C its product mostly falls back, so its rate rests on the assumed further step, and would be higher if that is quicker, as when its parts move apart on the metal or one of them desorbs.", "Its reaction energy is that of a lower form of the product, to which no way was calculated."]}}, "other_reactions": [{"equation": "Ru(tmm)(CO)₃ → RuC₇H₆O₃*, with new covalent bonds", "r²SCAN+rVV10": {"reaction_energy_eV": -1.32}, "notes_on_the_results": {"doubts": ["At 250 °C its product mostly falls back."]}}, {"equation": "Ru(tmm)(CO)₃ → C₇H₅O₃Ru* + H*, by C–H scission, with the H going to the face's N", "r²SCAN+rVV10": {"reaction_energy_eV": 0.11}, "notes_on_the_results": {"doubts": ["At 250 °C its product mostly falls back."]}}]}, "SiO₂": {"cell": "1.45 nm², 101 atoms before the gas, 1×1 k-points and 540 eV", "whole_molecule": {"held_by": "1 hydrogen bond between its O and the face's H", "shortest_distances_Å": {"its O to the face's H": 2.04}, "bader_charge_of_the_bound_molecule_e": 0.04, "binding_energy_eV": {"r²SCAN+rVV10": -0.86, "rev-vdW-DF2": -0.73, "optB88-vdW": -1.06, "HSE06-D3(BJ)": -0.93, "ωB97M-V": -0.89, "spread": "0.33 eV (38%)"}, "vibrations": "calculated", "desorption": {"log10_prefactor_per_second_at_250_C": 17.6, "log10_rate_constant_per_second": {"r²SCAN+rVV10": [8.8, 10.5, 11.6], "rev-vdW-DF2": [10.3, 11.7, 12.7], "optB88-vdW": [6.3, 8.5, 9.9], "HSE06-D3(BJ)": [7.9, 9.8, 11.0], "ωB97M-V": [8.4, 10.2, 11.4], "spread": [4.0, 3.2, 2.8]}}}, "fastest_reaction_by_r²SCAN+rVV10_at_250_C": {"equation": "O–H* + Ru(tmm)(CO)₃ → O–Ru(CO)₃(tmm·H)*", "doubts": ["Some of these results are doubtful; see the notes after them."], "sort": "addition of the face's O–H to its tmm ligand and its Ru", "lengths_at_its_top_Å": {"O–H, parting": 1.51, "H–C, forming": 1.3, "Ru–O, forming": 3.41}, "bader_charge_of_the_gas's_atoms_at_its_end_e": 0.73, "reaction_energy_eV": {"r²SCAN+rVV10": -1.23, "rev-vdW-DF2": -1.05, "optB88-vdW": -1.39, "HSE06-D3(BJ)": -1.19, "ωB97M-V": -1.33, "spread": "0.34 eV (28%)"}, "vibrations": "calculated", "log10_prefactor_per_second_at_250_C": 12.0, "notes_on_the_results": {"doubts": ["By r²SCAN+rVV10 at 250 °C its product mostly falls back, so its rate rests on the assumed further step, and would be higher if that is quicker.", "Its reaction energy is that of a lower form of the product, to which no way was calculated."]}}, "other_reactions": [{"equation": "Ru(tmm)(CO)₃ → Ru(tmm)(CO)₂* + CO", "doubts": ["Some of these results are doubtful; see the notes after them."], "r²SCAN+rVV10": {"reaction_energy_with_the_by_product_in_the_gas_eV": 0.93}, "notes_on_the_results": {"doubts": ["Its saddle is very loose, or another motion's."]}}]}}, "inhibitor_on_the_clean_surfaces": {"TiN(100)": {"cell": "1.16 nm², 104 atoms before the gas, 3×3 k-points and 540 eV", "whole_molecule": {"held_by": "2 bonds between its O and the face's Ti", "shortest_distances_Å": {"its O to the face's Ti": 2.34}, "bader_charge_of_the_bound_molecule_e": -0.06, "binding_energy_eV": {"r²SCAN+rVV10": -0.97, "rev-vdW-DF2": -0.8, "optB88-vdW": -0.92, "spread": "0.17 eV (18%)"}, "vibrations": "calculated", "desorption": {"log10_prefactor_per_second_at_250_C": 17.1, "log10_rate_constant_per_second": {"r²SCAN+rVV10": [6.6, 8.6, 9.9], "rev-vdW-DF2": [8.6, 10.2, 11.3], "optB88-vdW": [7.1, 9.1, 10.3], "spread": [2.0, 1.6, 1.4]}}}, "fastest_reaction_by_r²SCAN+rVV10_at_250_C": {"equation": "MeSO₃H → O₃SMe* + H*, by O–H scission, with the H going to the face's N", "doubts": ["Some of these results are doubtful; see the notes after them."], "sort": "scission of its O–H bond at the face's N", "bader_charge_of_the_gas's_atoms_at_its_end_e": -0.45, "reaction_energy_eV": {"r²SCAN+rVV10": -2.48, "rev-vdW-DF2": -2.11, "optB88-vdW": -2.27, "spread": "0.37 eV (15%)"}, "vibrations": "calculated", "notes_on_the_results": {"doubts": ["No barrier was found on the path to its product, so its rate is an upper limit."]}}, "other_reactions": [{"equation": "MeSO₃H → CH₃SO₂* + HO*", "r²SCAN+rVV10": {"reaction_energy_eV": -4.11}, "notes_on_the_results": {"doubts": ["No path was found."]}}]}, "SiO₂": {"cell": "1.45 nm², 101 atoms before the gas, 1×1 k-points and 540 eV", "whole_molecule": {"held_by": "1 hydrogen bond between its H and the face's O and 2 hydrogen bonds between its O and the face's H", "shortest_distances_Å": {"its H to the face's O": 1.59, "its O to the face's H": 1.75}, "its_most_stretched_bond": "O–H, by 4%", "bader_charge_of_the_bound_molecule_e": -0.02, "binding_energy_eV": {"r²SCAN+rVV10": -1.24, "rev-vdW-DF2": -1.16, "optB88-vdW": -1.35, "HSE06-D3(BJ)": -1.32, "ωB97M-V": -1.25, "spread": "0.19 eV (15%)"}, "vibrations": "calculated", "desorption": {"log10_prefactor_per_second_at_250_C": 18.2, "log10_rate_constant_per_second": {"r²SCAN+rVV10": [4.4, 7.1, 8.9], "rev-vdW-DF2": [5.4, 7.8, 9.5], "optB88-vdW": [3.1, 6.0, 8.0], "HSE06-D3(BJ)": [3.4, 6.2, 8.1], "ωB97M-V": [4.3, 7.0, 8.8], "spread": [2.3, 1.8, 1.5]}}}, "fastest_reaction_by_r²SCAN+rVV10_at_250_C": {"equation": "OH* + MeSO₃H → O₃SMe* + H₂O", "sort": "condensation of its O–H with the face's O–H group", "lengths_at_its_top_Å": {"O–H, parting": 1.3, "Si–O, parting": 1.74, "H–O, forming": 1.12, "Si–O, forming": 2.12}, "reaction_energy_with_the_by_product_in_the_gas_eV": {"r²SCAN+rVV10": -0.4, "rev-vdW-DF2": -0.35, "optB88-vdW": -0.44, "HSE06-D3(BJ)": -0.45, "ωB97M-V": -0.42, "spread": "0.10 eV (25%)"}, "desorption_barrier_of_the_by_product_eV": {"r²SCAN+rVV10": 0.44, "rev-vdW-DF2": 0.35, "optB88-vdW": 0.39, "HSE06-D3(BJ)": 0.37, "ωB97M-V": 0.43, "spread": "0.09 eV (20%)"}, "vibrations": "calculated", "log10_prefactor_per_second_at_250_C": 11.0}, "other_reactions": [{"equation": "MeSO₃H → O₃SMe* + H*, by O–H scission, opening one of the face's Si–O bonds", "r²SCAN+rVV10": {"reaction_energy_eV": -1.16}, "notes_on_the_results": {"doubts": ["At 250 °C its product mostly falls back.", "A path with a saddle 0.14 eV lower was passed over, for its poorer product or its other stages."]}}]}}, "inhibitor_layers": {"TiN(100)": {"form": "a layer of CH₃SO₃ from MeSO₃H, held by O–Ti bonds (MeSO₃H → CH₃SO₃* + ½ H₂)", "doubts": ["Some of these results are doubtful; see the notes after them."], "molecules_in_the_cell": 10, "molecules_per_nm2": 5.6, "height_Å": 4.5, "bonds_to_the_face": {"O–Ti": {"for_each_molecule": 2.0, "mean_Å": 2.04}}, "share_of_the_face_hidden_from_above": 1.0, "widest_opening_from_above_Å": 0.0, "widest_opening_with_one_missing_Å": 3.0, "energy_of_adding_the_first_eV": {"r²SCAN+rVV10": -3.04, "rev-vdW-DF2": -2.67, "optB88-vdW": -2.86, "spread": "0.37 eV (12%)"}, "loss_by_heat": {"equation": "CH₃O₃S* → CH₃O₂S* + O*", "doubts": ["An acid's layer on a metal may also decompose by C–H scission, which wasn't searched, and so may go far sooner than this.", "Some of these results are doubtful; see the notes after them."], "reaction_energy_eV": {"r²SCAN+rVV10": 1.74, "rev-vdW-DF2": 1.55, "optB88-vdW": 1.37, "spread": "0.37 eV (21%)"}, "vibrations": "calculated and estimated", "log10_rate_of_crossing_its_top_per_molecule_per_second": {"r²SCAN+rVV10": [-10.2, -5.6, -2.5], "rev-vdW-DF2": [-7.3, -3.3, -0.5], "optB88-vdW": [-5.9, -2.1, 0.4], "spread": [4.3, 3.5, 2.9]}, "notes_on_the_results": {"doubts": ["By r²SCAN+rVV10 at 250 °C its product mostly falls back, so its rate of crossing is an upper limit on its decomposing by this path.", "In CH₃O₃S* → CH₃O₂S* + O* nothing was followed to the gas. Its products lie where the path ended, which may be far above their lowest places. So the molecule may decompose nearly as fast as it crosses that top."]}}, "loss_by_H₂": {"equation": "CH₃O₃S* + H₂ → MeSO₃H + H*", "reaction_energy_with_the_by_product_in_the_gas_eV": {"r²SCAN+rVV10": 3.37, "rev-vdW-DF2": 3.03, "optB88-vdW": 3.29, "spread": "0.34 eV (10%)"}, "vibrations": "calculated", "log10_rate_per_molecule_per_second": {"r²SCAN+rVV10": [-30.3, -22.6, -17.8], "rev-vdW-DF2": [-27.3, -21.3, -17.3], "optB88-vdW": [-29.4, -22.1, -17.7], "spread": [3.0, 1.3, 0.5]}}, "notes_on_the_results": {"doubts": ["The program warned of the cell with 11 molecules (density in vacuum)."]}}, "SiO₂": {"form": "a layer of CH₃SO₃ from MeSO₃H, held by O–Si bonds, in place of some of the face's OH (MeSO₃H + OH* → CH₃SO₃* + H₂O)", "molecules_in_the_cell": 5, "molecules_per_nm2": 3.4, "height_Å": 2.5, "bonds_to_the_face": {"O–Si": {"for_each_molecule": 1.0, "mean_Å": 1.65}}, "hydrogen_bonds": {"the face's O–H to its O": {"for_each_molecule": 0.2, "mean_Å": 1.81}}, "share_of_the_face_hidden_from_above": 0.73, "widest_opening_from_above_Å": 3.4, "widest_opening_with_one_missing_Å": 4.1, "face's_protons_left_in_the_cell": {"O–H": 1}, "energy_of_adding_the_first_eV": {"r²SCAN+rVV10": -0.46, "rev-vdW-DF2": -0.4, "optB88-vdW": -0.51, "HSE06-D3(BJ)": -0.53, "ωB97M-V": -0.5, "spread": "0.13 eV (28%)"}, "loss_by_heat": {"equation": "CH₃O₃S* + H* → MeSO₃H", "doubts": ["Some of these results are doubtful; see the notes after them."], "reaction_energy_with_the_by_product_in_the_gas_eV": {"r²SCAN+rVV10": 1.88, "rev-vdW-DF2": 1.63, "optB88-vdW": 1.84, "HSE06-D3(BJ)": 1.91, "ωB97M-V": 1.87, "spread": "0.28 eV (15%)"}, "vibrations": "calculated", "log10_rate_per_molecule_per_second": {"r²SCAN+rVV10": [-3.0, 1.0, 3.7], "rev-vdW-DF2": [-0.1, 3.4, 5.5], "optB88-vdW": [-2.6, 1.4, 4.0], "HSE06-D3(BJ)": [-3.4, 0.7, 3.4], "ωB97M-V": [-2.9, 1.1, 3.7], "spread": [3.3, 2.7, 2.1]}, "notes_on_the_results": {"doubts": ["A stretch of its way has no located saddle, and a higher one may lie there.", "The step CH₃O₃S* + H* → MeSO₃H uses up a cell's 1 remaining acidic H, so by itself it can take at most 1 of its 5 molecules, and only thins the layer.", "The layer is crowded, in that its weakest molecule gains 0.5 eV less than a lone one in r²SCAN+rVV10. Any one molecule's loss can relieve that, so a fast loss may only thin the layer."]}}, "loss_by_H₂": {"equation": "CH₃O₃S* + H₂ → MeSO₃H + H*", "doubts": ["Some of these results are doubtful; see the notes after them."], "reaction_energy_with_the_by_product_in_the_gas_eV": {"r²SCAN+rVV10": 1.33, "rev-vdW-DF2": 1.16, "optB88-vdW": 1.34, "HSE06-D3(BJ)": 1.23, "ωB97M-V": 1.32, "spread": "0.18 eV (14%)"}, "vibrations": "calculated", "log10_rate_per_molecule_per_second": {"r²SCAN+rVV10": [-17.4, -13.4, -10.8], "rev-vdW-DF2": [-17.0, -13.1, -10.5], "optB88-vdW": [-17.8, -13.8, -11.1], "HSE06-D3(BJ)": [-17.3, -13.4, -10.7], "ωB97M-V": [-19.0, -14.8, -11.9], "spread": [2.0, 1.7, 1.4]}, "notes_on_the_results": {"doubts": ["The layer is crowded, in that its weakest molecule gains 0.5 eV less than a lone one in r²SCAN+rVV10. Any one molecule's loss can relieve that, so a fast loss may only thin the layer."]}}}}, "precursor_on_a_full_layer": {"TiN(100)": {"cell": "1.78 nm², with 240 atoms in the slab and its layer, 2×2 k-points and a cutoff of 540 eV", "not_searched": ["The clean face's reaction Ru(tmm)(CO)₃ → C₇H₅O₃Ru* + H*, by C–H scission, with the H going to the face's N wasn't searched here.", "The clean face's reaction Ru(tmm)(CO)₃ → RuC₇H₆O₃*, with new covalent bonds wasn't searched here."], "whole_molecule": {"held_by": "no bond or hydrogen bond, going by distances", "shortest_distances_Å": {"its H to an inhibitor's O": 2.51}, "height_of_its_Ru_above_the_undisturbed_layer's_highest_heavy_atom_Å": 4.1, "bader_charge_of_the_bound_molecule_e": 0.0, "binding_energy_eV": {"r²SCAN+rVV10": -0.4, "rev-vdW-DF2": -0.33, "optB88-vdW": -0.51, "spread": "0.18 eV (45%)"}, "vibrations": "estimated", "desorption": {"log10_rate_constant_per_second": {"r²SCAN+rVV10": ["at once", "at once", "at once"], "rev-vdW-DF2": ["at once", "at once", "at once"], "optB88-vdW": [12.8, "at once", "at once"]}}}, "fastest_reaction_by_r²SCAN+rVV10_at_250_C": {"equation": "[CH₃O₃S]* + Ru(tmm)(CO)₃ → [CH₃O₃S]Ru(tmm)(CO)₂* + CO, where the inhibitor's group is in square brackets", "sort": "an attack at a lone pair of the inhibitor's O", "lengths_at_its_top_Å": {"Ru–C, parting": 3.06, "Ru–O, forming": 3.14}, "reaction_energy_with_the_by_product_in_the_gas_eV": {"r²SCAN+rVV10": 1.33, "rev-vdW-DF2": 1.41, "optB88-vdW": 1.16, "spread": "0.25 eV (19%)"}, "desorption_barrier_of_the_by_product_eV": {"r²SCAN+rVV10": 0.15, "rev-vdW-DF2": 0.14, "optB88-vdW": 0.2, "spread": "0.06 eV (40%)"}, "vibrations": "estimated", "log10_prefactor_per_second_at_250_C": 12.9}}, "SiO₂": {"note": "These take the layer as given, though r²SCAN+rVV10 doesn't show it to stay at 250 or 350 °C.", "cell": "1.45 nm², with 131 atoms in the slab and its layer, 1×1 k-points and a cutoff of 540 eV", "not_searched": ["The products of addition of the face's O–H to its tmm ligand and its Ru didn't keep their bonds as DFT relaxed them."], "whole_molecule": {"held_by": "no bond or hydrogen bond, going by distances", "shortest_distances_Å": {"its O to the face's Si": 3.18}, "height_of_its_Ru_above_the_undisturbed_layer's_highest_heavy_atom_Å": 0.7, "bader_charge_of_the_bound_molecule_e": 0.0, "binding_energy_eV": {"r²SCAN+rVV10": -0.67, "rev-vdW-DF2": -0.54, "optB88-vdW": -0.83, "HSE06-D3(BJ)": -0.68, "ωB97M-V": -0.72, "spread": "0.29 eV (43%)"}, "vibrations": "estimated", "desorption": {"log10_prefactor_per_second_at_250_C": 17.6, "log10_rate_constant_per_second": {"r²SCAN+rVV10": [10.9, 12.2, 13.0], "rev-vdW-DF2": [12.5, "at once", "at once"], "optB88-vdW": [9.0, 10.6, 11.7], "HSE06-D3(BJ)": [10.7, 12.1, 12.9], "ωB97M-V": [10.3, 11.7, 12.6], "spread": [3.5, null, null]}}}}}, "precursor_on_a_layer_with_one_molecule_missing": {"SiO₂": {"note": "These take the layer as given, though r²SCAN+rVV10 doesn't show it to stay at 250 or 350 °C.", "cell": "1.45 nm², with 125 atoms in the slab and its layer, 1×1 k-points and a cutoff of 540 eV", "whole_molecule": {"held_by": "no bond or hydrogen bond, going by distances", "shortest_distances_Å": {"its O to the face's Si": 3.26}, "height_of_its_Ru_above_the_undisturbed_layer's_highest_heavy_atom_Å": 0.1, "bader_charge_of_the_bound_molecule_e": 0.0, "binding_energy_eV": {"r²SCAN+rVV10": -0.83, "rev-vdW-DF2": -0.75, "optB88-vdW": -1.06, "HSE06-D3(BJ)": -0.89, "ωB97M-V": -0.86, "spread": "0.31 eV (37%)"}, "vibrations": "estimated", "desorption": {"log10_prefactor_per_second_at_250_C": 17.6, "log10_rate_constant_per_second": {"r²SCAN+rVV10": [8.9, 10.6, 11.7], "rev-vdW-DF2": [9.9, 11.4, 12.4], "optB88-vdW": [6.3, 8.5, 9.9], "HSE06-D3(BJ)": [8.3, 10.1, 11.3], "ωB97M-V": [8.6, 10.3, 11.5], "spread": [3.6, 2.9, 2.5]}}}, "fastest_reaction_by_r²SCAN+rVV10_at_250_C": {"equation": "Ru(tmm)(CO)₃ → Ru(tmm)(CO)₂* + CO", "doubts": ["Some of these results are doubtful; see the notes after them."], "sort": "loss of its CO to the gas", "lengths_at_its_top_Å": {"Ru–C, parting": 3.41, "Ru–O, forming": 3.35}, "reaction_energy_with_the_by_product_in_the_gas_eV": {"r²SCAN+rVV10": 1.31, "rev-vdW-DF2": 1.4, "optB88-vdW": 1.06, "HSE06-D3(BJ)": 1.25, "ωB97M-V": 0.95, "spread": "0.45 eV (34%)"}, "desorption_barrier_of_the_by_product_eV": {"r²SCAN+rVV10": 0.26, "rev-vdW-DF2": 0.24, "optB88-vdW": 0.36, "HSE06-D3(BJ)": 0.29, "ωB97M-V": 0.28, "spread": "0.12 eV (46%)"}, "vibrations": "estimated", "log10_prefactor_per_second_at_250_C": 13.7, "notes_on_the_results": {"doubts": ["Its product is a neutral RuC₆H₆O₂ with no bond to the face or the layer, which could desorb. That wasn't calculated, so its rate isn't that of anything's staying, and leaves out any escape before that product falls back."]}}, "other_reactions": [{"equation": "[CH₃O₃S]* + Ru(tmm)(CO)₃ → [CH₃O₃S]Ru(tmm)(CO)₂* + CO, where the inhibitor's group is in square brackets", "doubts": ["Some of these results are doubtful; see the notes after them."], "r²SCAN+rVV10": {"reaction_energy_with_the_by_product_in_the_gas_eV": 1.15}, "notes_on_the_results": {"doubts": ["Its saddle wasn't followed down to the reactants and the products."]}}]}}, "comparison": {"about": "These are calculated steps on ideal slabs, and no forecast of whether or where a film grows, even where the methods agree. A rule that we built on such steps called 22 of 50 published cases of selective deposition rightly (44%), where always saying “no selectivity” gets 25. What follows comes from the same states as the rates above. The precursor's uptake is how often an empty site gains it for at least a second. Where the bound molecule stays that long, every collision is assumed to count, less any that a calculated saddle before that state turns back. Otherwise it's the collisions times the chance of its likeliest reaction that leaves its central atom there. It has a range where a product can fall back or carry that atom off, or where the whole molecule, if it ignored its neighbours, would fill most sites but leaves within a second, as the further step that uses that state up takes a second or no time. Where r²SCAN+rVV10 has a by-product leave within that second, its calculated exit is the further step, and gives no range. By our own criterion the inhibitor stays where a lone molecule takes the layer's form within 100 s at 100 Pa, and then can't return to the gas within a second. A form that loses an H to a metal, or an acidic one to a bare metallic nitride's N or a metal's adsorbed O (whose hop to the metal is assumed), stays instead unless it's over 0.2 eV uphill in free energy, with that H adsorbed or gone as H₂ at 0.1 Pa, and always where we lack the H's energy. The layer is then taken to be complete, unless heat removes one of its molecules, or takes one over the top of a scission on a metal (other than a β hydrogen's), within a second, which may only thin it, and the precursor then has no rate. Nor has it where a form that wouldn't last crosses such a top, or loses one of two fragments other than H, sooner than it returns to the gas. Otherwise, where no form stays the surface is taken to be clean, though a few molecules may still break there, and where only another form does, whose layer wasn't calculated, the precursor has no rate. A layer is full by our own cut-off on what a further molecule gains, and a missing molecule's site is as it was before the inhibitor came. Further bonds, cross-links and reactions of a molecule's leftover ligands are left out, and only a few sorts of loss were searched. A form that has given off a by-product is assumed not to return, though on a hydroxylated oxide it might, by taking a neighbouring OH's proton.", "the_inhibitor's_fate": {"TiN(100)": {"note": "These leave out a possible way of decomposing, which wasn't searched.", "r²SCAN+rVV10": ["stays", "stays", "stays"], "rev-vdW-DF2": ["stays", "stays", "stays"], "optB88-vdW": ["stays", "stays", "may decompose"]}, "SiO₂": {"r²SCAN+rVV10": ["stays", "is thinned by heat", "is thinned by heat"], "rev-vdW-DF2": ["stays", "is thinned by heat", "is thinned by heat"], "optB88-vdW": ["stays", "is thinned by heat", "is thinned by heat"], "HSE06-D3(BJ)": ["stays", "is thinned by heat", "is thinned by heat"], "ωB97M-V": ["stays", "is thinned by heat", "is thinned by heat"]}}, "log10_of_the_precursor's_uptake_on_TiN(100)_over_that_on_SiO₂": {"without the inhibitor": {"r²SCAN+rVV10": [7.6, "6.8 to 8.0", "3.2 to 9.5"], "rev-vdW-DF2": ["5.3 to 7.1", "2.6 to 7.3", "0.3 to 8.0"], "optB88-vdW": [4.2, "1.8 to 5.7", "-0.4 to 6.8"], "spread": [3.4, 5.0, 3.6]}}, "at_250_C": {"the inhibitor": "By r²SCAN+rVV10, on TiN(100) the inhibitor stays, and on SiO₂ it is thinned by heat. On TiN(100) the layer may decompose far sooner than calculated, by a scission that wasn't searched. On SiO₂ heat removes a better-held molecule of the layer in very roughly 10^-1 s (CH₃O₃S* + H* → MeSO₃H, +1.9 eV), but that uses up the acidic H, and so only thins it. What that leaves can differ from the calculated gap.", "without the inhibitor": "By r²SCAN+rVV10, on TiN(100) the precursor is taken up by reacting (Ru(tmm)(CO)₃ → Ru(tmm)(CO)₂* + CO*), at about 10^3 s⁻¹, or at about 10^4 s⁻¹ if the product of another path (Ru(tmm)(CO)₃ → RuC₇H₆O₃*, with new covalent bonds), which can fall back, is used up at once. On SiO₂ the precursor is taken up by reacting (O–H* + Ru(tmm)(CO)₃ → O–Ru(CO)₃(tmm·H)*), at about 10^-4 s⁻¹. Its calculated uptake is at least tenfold faster on TiN(100) by all 3 methods."}}}